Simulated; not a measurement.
{"series": "(Cp)* → cyclo[CCHCHCHCH]* + H* (Cp is cyclopentadienyl, C5H5) on Ir(211)", "what_changes": "the layer that covers the face", "about": "These values are gathered from the members' own records, and the series may have further members that aren't given here. A pair of members is compared in the methods that have both. The methods disagree on it if two put it in opposite orders, each by more than any stated margin, and it's otherwise too close to tell if one is within that margin. Signs are counted likewise. A percentage is null where the mean size is within the margin. Agreement between methods doesn't show that they're right.", "quantities": [{"quantity": "the top above the reactants, in eV", "methods_and_checks": ["Plane-wave PAW DFT. rev-vdW-DF2 made the structures and vibrations, from starts that learned potentials proposed, and r²SCAN+rVV10, optB88-vdW and RPBE are single points on those structures. optB88-vdW is close kin to rev-vdW-DF2, so their agreement shows little. RPBE has no dispersion, so it binds large fragments too weakly, to the slab and to each other. A star marks what is adsorbed. Energies are electronic, with no zero-point energy unless they say so. PET-MAD ran with D3 dispersion. A covered cell keeps its whole layer, and no barrier to getting through that is counted. Against 15 barriers of small molecules on Ru, Rh, Ir and NiAl, derived from measurements (three are those of functionals that match molecular beams, one of them RPBE), the mean absolute error was 0.41 eV (46% of the mean size) in rev-vdW-DF2, 0.50 (55%) in r²SCAN+rVV10, 0.35 (39%) in optB88-vdW and 0.16 (18%) in RPBE. On average rev-vdW-DF2 put the 7 from the gas 0.56 eV (77%) too low, the 5 splittings on the surface 0.29 eV (31%) too low and the 3 recombinations 0.28 eV (22%) too high. In rev-vdW-DF2, 29 differences between them of over 0.2 eV (0.87 on average) were 58% off, and 86% had the right sign. So rev-vdW-DF2 missed our pass mark (0.2 eV and 25%, with differences under 50% off and 85% right in sign). RPBE met it. Trends between faces are barely tested. No measured case had a halogen, a precursor or a large ligand, or was on Mo or a silicide. That check is of clean faces. Among spectators only two values were checked, water's binding among O on Ru and CO's barrier to burning among O on Rh (with 0.44 of a layer, against the measured 0.5), and the mean absolute error was 0.18 eV (20% of the mean size) in rev-vdW-DF2, 0.33 (37%) in r²SCAN+rVV10, 0.18 (21%) in optB88-vdW and 0.27 (30%) in RPBE. These are too few for a pass."], "members": [{"member": "none", "rev-vdW-DF2": 1.16, "r²SCAN+rVV10": 1.06, "optB88-vdW": 1.3, "RPBE": 1.56}, {"member": "O*, 6 in the cell, or 5.5 a nm²", "rev-vdW-DF2": 1.07, "r²SCAN+rVV10": 1.15, "optB88-vdW": 1.09, "RPBE": 1.05}], "agreement": {"margin": 0.05, "all methods but RPBE": {"on_each_member's_sign": {"agree": 2, "disagree": 0}, "on_each_pair's_order": {"agree": 0, "disagree": 1}}, "all methods": {"on_each_member's_sign": {"agree": 2, "disagree": 0}, "on_each_pair's_order": {"agree": 0, "disagree": 1}}, "r²SCAN+rVV10 against rev-vdW-DF2": {"on_each_member's_sign": {"agree": 2, "disagree": 0}, "on_each_pair's_order": {"agree": 0, "disagree": 1}, "mean_difference": -0.01, "mean_absolute_difference_as_percent_of_the_mean_size": 8.1, "mean_absolute_difference_in_changes_between_members_as_percent_of_their_mean_size": 200.0}, "optB88-vdW against rev-vdW-DF2": {"on_each_member's_sign": {"agree": 2, "disagree": 0}, "on_each_pair's_order": {"agree": 1, "disagree": 0}, "mean_difference": 0.08, "mean_absolute_difference_as_percent_of_the_mean_size": 7.2, "mean_absolute_difference_in_changes_between_members_as_percent_of_their_mean_size": 133.3}, "RPBE against rev-vdW-DF2": {"on_each_member's_sign": {"agree": 2, "disagree": 0}, "on_each_pair's_order": {"agree": 1, "disagree": 0}, "mean_difference": 0.19, "mean_absolute_difference_as_percent_of_the_mean_size": 18.8, "mean_absolute_difference_in_changes_between_members_as_percent_of_their_mean_size": 466.7}}}]}